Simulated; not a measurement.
{"property": "hyperfine couplings of a paramagnetic defect, as ESR and ENDOR would see them", "host": "tetragonal SrTiO₃", "formula": "SrTiO3", "defect": "Ru on a site of Ti", "symbol": "Ru_Ti", "charge": 1, "spin_S": "3/2", "method": "Every coupling is calculated by DFT, and not measured, in the plane-wave PAW program VASP 6.6.1 (a patched build), with the tensors as in Szász, Hornos, Marsman and Gali (Phys. Rev. B 88, 075202). Each is under its method's name: the screened hybrid HSE06; DD-PBE0, an unscreened hybrid with a share of 1/ε∞ = 0.177 of exact exchange (with ε∞ from r²SCAN in our DFT code); the meta-GGA r²SCAN; or the GGA PBEsol. With less exact exchange a trapped carrier tends to spread further. The cell has 130 sites, on r²SCAN's lattice from our DFT code, with the Γ point alone, a cutoff of 400 eV and the PAW files O, Ru_sv_GW, Sr_sv_GW and Ti_sv. The starting structure and the spin came from an earlier search over sites, shapes and spins, in r²SCAN and HSE06 in our DFT code. HSE06 relaxed it at that spin, aiming at forces under 0.05 eV/Å. Each method was then made self-consistent at that one structure and spin, from HSE06's orbitals. The contact term includes VASP's perturbative term for the core's polarisation at O, Ru and Ti, which VASP finds with a GGA's potential in every method. It leaves out the frozen core's polarisation at Sr. No zero-field splitting is given, since this method can't give one for spins on heavier atoms or on separate anions. The calculation is scalar-relativistic, with no spin–orbit coupling, and so has no g shift and no orbital term. It has no vibrations either. Nuclear spins, moments and abundances are from EasySpin's table, after Stone (IAEA INDC(NDS)-0658 and 0650).", "lab_check": "For transition-metal guests' own nuclei, the method missed its check against 28 measured couplings: HSE06's median error in a coupling's size was 39%, with 8 within 30%. DD-PBE0's was 39%, r²SCAN's 51% and PBEsol's 48%. Even the 16 d³ and d⁵ ions of V to Fe, which have little orbital moment, were all too small in size in HSE06, by 30 to 57%. The 5 d⁷ and d⁸ ions of Co, Ni and Cu, whose orbital term is left out, were all too large, by 15 to 216%. For nuclei other than transition-metal guests' own, the method passed its check against 73 measured couplings of 45 centres: HSE06's median error in a coupling's size was 7%, with 65 within 30%. DD-PBE0's was 7%, r²SCAN's 10% and PBEsol's 19%. HSE06's median error in 16 measured quadrupole couplings' sizes was 8%, and 58 of 71 centres had the point group of their source's model. Signs weren't checked, and many of the measured values were read from abstracts or from others' tables. Another 8 measured centres have no finished calculation.", "known_error": "In tests in HSE06 on a few centres, the largest coupling of the atom with the most spin changed by up to 7% in a cell twice as large (5 centres, in SiC, AlN, Si₃N₄ and HfO₂), by up to 3% with a higher cutoff and finer grids (9 centres), and by under 1% when relaxed further (10). In the first two of those tests, weaker couplings changed by up to 11% and 6%. All of those were at the Γ point. For five more centres in smaller cells of InGaZnO₄, In₂O₃ and ZnO, three of them at a mean-value point, the higher cutoff and finer grids changed none by over 4%. In narrower gaps the spin reaches further, and the errors are larger: for Se⁺ in Si, in PBEsol, 512 sites on a mesh changed the nearest Si's coupling by about 20%, and a weaker one by over a factor of two. Each PAW file was tested on a few small radicals or free ions, against all-electron X2C in PySCF in the same functional, with the coupling's operator by our own code. Each isotope below has VASP's error in a for the worst test with s-like spin, and for the worst with pure p or d spin, whose a comes from polarisation alone, where there was such a test. Those errors are percentages of the all-electron HSE06 value, and a positive one lies on the side away from zero. With p or d spin, much of r²SCAN's and PBEsol's difference from HSE06 in a is this error in the core's treatment, so b and the atoms' spins compare the functionals more fairly. The field gradients weren't tested in that way. Quadrupole couplings of B, Zn, Ga, Ge and In may be somewhat off. Searching 47 defects again, with three times the random moves, found a state that was over 0.1 eV lower at 5 of their 154 stable charges (3%), all in oxides.", "definitions": "Couplings are for H = S·A·I, with the state's whole spin S, and include the sign of the isotope's magnetic moment. The isotropic part a is the contact term. The axial part b is half of the dipolar principal value of largest size, so an axial tensor has a + 2b along its axis and a − b across it. At g = 2, 28.0 MHz splits a line by 1 mT. Vzz is the electric field gradient's principal value of largest size, and η is |Vxx − Vyy|/|Vzz|. In the methods other than HSE06, b and Vzz are from the principal values whose axes lie nearest to HSE06's. An atom's spin is the net spin, in electrons, of all the space that is nearer to it than to any other atom, so a vacancy's is shared among its neighbours. The parts by angular momentum are those within its PAW sphere, which misses much of a diffuse orbital and can take in some of a neighbour's. Places are in Å from the defect's middle. They and the axes are in the Cartesian frame of the primitive cell below. A small v is a vacancy.", "notes": ["Spin lies in the d shell of Ru. Except in high-spin d⁵ and octahedral d³, the missing orbital term can change its couplings by up to a factor of three, or even their sign.", "A list of an atom's neighbours stops at twelve, so more can lie within its range of lengths.", "The quadrupole coupling of Ru may be somewhat off, through its PAW file.", "In the search for starts, HSE06's perfect cell of this host gained energy by distorting, so some of the distortion here may be the host's own."], "structure_in_HSE06": {"in_words": "One Ru lies on a 6-fold site of Ti, with 6 O at 1.90 to 1.96 Å.", "atoms_as_element_x_y_z_spin": ["Ru 0.00 0.00 0.00 2.02", "O 0.01 -0.05 1.90 0.18", "O -1.40 -1.29 -0.08 0.17", "O -1.27 1.43 0.02 0.16", "O 1.33 -1.42 -0.06 0.13", "O 1.45 1.31 0.02 0.11", "O 0.03 0.06 -1.96 0.11", "Sr 2.74 0.00 -1.94 0.00", "Sr -0.02 -2.77 -1.93 0.00", "Sr -0.03 2.77 -1.94 0.00", "Sr 2.73 -0.01 1.99 0.00", "Sr -2.79 0.00 -1.93 0.00", "Sr -0.03 2.76 1.98 0.00", "Sr -0.02 -2.77 1.99 0.00", "Sr -2.78 -0.01 1.98 0.00"]}, "spin_on_all_atoms_by_element": {"HSE06": {"O": 0.95, "Ru": 2.02, "Sr": 0.01, "Ti": 0.01}, "DD-PBE0": {"O": 1.0, "Ru": 1.96, "Sr": 0.02, "Ti": 0.03}, "r²SCAN": {"O": 1.03, "Ru": 1.91, "Sr": 0.02, "Ti": 0.04}, "PBEsol": {"O": 1.14, "Ru": 1.73, "Sr": 0.04, "Ti": 0.1}}, "isotopes": {"¹⁰¹Ru": {"I": "5/2", "γ/2π_MHz/T": -2.195, "Q_barn": 0.46, "natural_abundance_percent": 17.06, "tests_on_radicals": {"with pure d spin": {"all_electron_a_in_HSE06_MHz": 149, "VASP's_error_percent": {"HSE06": 1, "r²SCAN": 4, "PBEsol": 0}}}}, "¹⁷O": {"I": "5/2", "γ/2π_MHz/T": -5.774, "Q_barn": -0.0256, "natural_abundance_percent": 0.038, "tests_on_radicals": {"with s-like spin": {"all_electron_a_in_HSE06_MHz": -275, "VASP's_error_percent": {"HSE06": 3, "r²SCAN": 15, "PBEsol": 6}}, "with pure p spin": {"all_electron_a_in_HSE06_MHz": -58.8, "VASP's_error_percent": {"HSE06": 5, "r²SCAN": 69, "PBEsol": 19}}, "VASP's_error_in_b_in_HSE06_percent": 2}}, "⁸⁷Sr": {"I": "9/2", "γ/2π_MHz/T": -1.851, "Q_barn": 0.305, "natural_abundance_percent": 7.0, "tests_on_radicals": {"with s-like spin": {"all_electron_a_in_HSE06_MHz": -405, "VASP's_error_percent": {"HSE06": -2, "r²SCAN": 24, "PBEsol": -1}}, "VASP's_error_in_b_in_HSE06_percent": 8}}, "⁴⁷Ti": {"I": "5/2", "γ/2π_MHz/T": -2.404, "Q_barn": 0.302, "natural_abundance_percent": 7.44, "tests_on_radicals": {"with pure d spin": {"all_electron_a_in_HSE06_MHz": 54.8, "VASP's_error_percent": {"HSE06": 21, "r²SCAN": -7}}, "with s-like spin": {"all_electron_a_in_HSE06_MHz": -40.1, "VASP's_error_percent": {"HSE06": -18, "r²SCAN": 28, "PBEsol": -20}}, "VASP's_error_in_b_in_HSE06_percent": 6}}}, "about_the_shells": "No symmetry was imposed on the runs. The approximate point group has those of the crystal's operations that keep the nearby atoms within 0.07 Å (0.2 Å in a flexible network, if its bonds match), and the main spins and their couplings within 15%, in HSE06 or on a mesh if one was run. Spins and tensors are averaged over it, since the supercell and its k-point often have less symmetry than the defect. Where they split like nuclei by more than that, the group found is too low. A shell is the nuclei of one element that lie about as far from the defect's middle and whose principal values match within about 5% of the largest, by symmetry or by chance. Its values are their mean, and its place, neighbours and axis are those of one of them. Only the defect's own atoms, those with the most spin and the most strongly coupled are given, and none that lies nearly as close to the defect's image in the next cell. The values are for one frozen structure, whose spin can be gathered on fewer atoms than ESR finds. A real centre that hops or tunnels between like distortions shows their average, and one on another of the host's sites may differ.", "approximate_point_group": "C1", "shells": [{"nucleus": "¹⁰¹Ru", "count": 1, "role": "the defect's own and the one with the most spin in HSE06", "place_Å": "0.00 0.00 0.00", "neighbours": "6 O at 1.90 to 1.96 Å", "spin_on_each_atom": {"HSE06": 2.022, "DD-PBE0": 1.959, "r²SCAN": 1.91, "PBEsol": 1.727}, "spin_in_its_sphere_in_HSE06": {"s": 0.008, "p": 0.005, "d": 2.004}, "isotropic_a_MHz": {"HSE06": 69.0, "DD-PBE0": 65.4, "r²SCAN": 64.5, "PBEsol": 43.5}, "core's_part_of_a_in_HSE06_MHz": 20.2, "axial_b_MHz": {"HSE06": 0.09, "DD-PBE0": 0.09, "r²SCAN": 0.08, "PBEsol": 0.1}, "principal_values_in_HSE06_MHz": [69.2, 69.0, 68.9], "quadrupole_coupling_eQVzz/h_MHz": {"HSE06": -5.16, "DD-PBE0": -4.97, "r²SCAN": -4.5, "PBEsol": -4.2}, "η_in_HSE06": 0.31}, {"nucleus": "¹⁷O", "count": 1, "place_Å": "0.01 -0.05 1.90", "from_the_nearest_atom_with_the_most_spin_Å": 1.9, "neighbours": "1 Ru at 1.90 Å, 1 Ti at 2.09 Å and 2 Sr at 2.72 Å", "spin_on_each_atom": {"HSE06": 0.177, "DD-PBE0": 0.183, "r²SCAN": 0.185, "PBEsol": 0.198}, "spin_in_its_sphere_in_HSE06": {"s": 0.003, "p": 0.133}, "isotropic_a_MHz": {"HSE06": -4.23, "DD-PBE0": -3.42, "r²SCAN": -7.32, "PBEsol": -1.52}, "core's_part_of_a_in_HSE06_MHz": 7.67, "axial_b_MHz": {"HSE06": 5.4, "DD-PBE0": 5.36, "r²SCAN": 5.12, "PBEsol": 5.09}, "principal_values_in_HSE06_MHz": [-10.2, -9.07, 6.58], "axis_of_b_in_HSE06": "0.06 -0.02 1.00", "quadrupole_coupling_eQVzz/h_MHz": {"HSE06": -4.48, "DD-PBE0": -4.28, "r²SCAN": -4.16, "PBEsol": -3.67}, "η_in_HSE06": 0.03}, {"nucleus": "¹⁷O", "count": 1, "place_Å": "-1.40 -1.29 -0.08", "from_the_nearest_atom_with_the_most_spin_Å": 1.91, "neighbours": "1 Ru at 1.91 Å, 1 Ti at 2.07 Å and 2 Sr at 2.66 to 2.74 Å", "spin_on_each_atom": {"HSE06": 0.17, "DD-PBE0": 0.176, "r²SCAN": 0.178, "PBEsol": 0.19}, "spin_in_its_sphere_in_HSE06": {"s": 0.002, "p": 0.127}, "isotropic_a_MHz": {"HSE06": -3.95, "DD-PBE0": -3.18, "r²SCAN": -7.0, "PBEsol": -1.36}, "core's_part_of_a_in_HSE06_MHz": 7.33, "axial_b_MHz": {"HSE06": 5.2, "DD-PBE0": 5.15, "r²SCAN": 4.94, "PBEsol": 4.9}, "principal_values_in_HSE06_MHz": [-9.33, -8.97, 6.45], "axis_of_b_in_HSE06": "0.72 0.69 0.12", "quadrupole_coupling_eQVzz/h_MHz": {"HSE06": -4.49, "DD-PBE0": -4.29, "r²SCAN": -4.17, "PBEsol": -3.69}, "η_in_HSE06": 0.02}, {"nucleus": "¹⁷O", "count": 1, "place_Å": "-1.27 1.43 0.02", "from_the_nearest_atom_with_the_most_spin_Å": 1.91, "neighbours": "1 Ru at 1.91 Å, 1 Ti at 2.06 Å and 2 Sr at 2.68 Å", "spin_on_each_atom": {"HSE06": 0.162, "DD-PBE0": 0.167, "r²SCAN": 0.169, "PBEsol": 0.181}, "spin_in_its_sphere_in_HSE06": {"s": 0.002, "p": 0.12}, "isotropic_a_MHz": {"HSE06": -3.74, "DD-PBE0": -3.01, "r²SCAN": -6.67, "PBEsol": -1.27}, "core's_part_of_a_in_HSE06_MHz": 6.93, "axial_b_MHz": {"HSE06": 4.92, "DD-PBE0": 4.87, "r²SCAN": 4.66, "PBEsol": 4.62}, "principal_values_in_HSE06_MHz": [-8.86, -8.45, 6.1], "axis_of_b_in_HSE06": "-0.62 0.78 -0.04", "quadrupole_coupling_eQVzz/h_MHz": {"HSE06": -4.4, "DD-PBE0": -4.2, "r²SCAN": -4.07, "PBEsol": -3.6}, "η_in_HSE06": 0.03}, {"nucleus": "¹⁷O", "count": 1, "place_Å": "1.33 -1.42 -0.06", "from_the_nearest_atom_with_the_most_spin_Å": 1.94, "neighbours": "1 Ru at 1.94 Å, 1 Ti at 2.01 Å and 2 Sr at 2.67 to 2.74 Å", "spin_on_each_atom": {"HSE06": 0.128, "DD-PBE0": 0.132, "r²SCAN": 0.134, "PBEsol": 0.141}, "spin_in_its_sphere_in_HSE06": {"s": 0.002, "p": 0.091}, "isotropic_a_MHz": {"HSE06": -2.5, "DD-PBE0": -1.95, "r²SCAN": -5.0, "PBEsol": -0.56}, "core's_part_of_a_in_HSE06_MHz": 5.29, "axial_b_MHz": {"HSE06": 3.84, "DD-PBE0": 3.79, "r²SCAN": 3.63, "PBEsol": 3.55}, "principal_values_in_HSE06_MHz": [-6.48, -6.2, 5.18], "axis_of_b_in_HSE06": "0.73 -0.68 -0.09", "quadrupole_coupling_eQVzz/h_MHz": {"HSE06": -4.25, "DD-PBE0": -4.06, "r²SCAN": -3.91, "PBEsol": -3.47}, "η_in_HSE06": 0.02}, {"nucleus": "¹⁷O", "count": 1, "place_Å": "1.45 1.31 0.02", "from_the_nearest_atom_with_the_most_spin_Å": 1.95, "neighbours": "1 Ru at 1.95 Å, 1 Ti at 1.98 Å and 2 Sr at 2.68 to 2.69 Å", "spin_on_each_atom": {"HSE06": 0.113, "DD-PBE0": 0.117, "r²SCAN": 0.119, "PBEsol": 0.125}, "spin_in_its_sphere_in_HSE06": {"s": 0.001, "p": 0.079}, "isotropic_a_MHz": {"HSE06": -2.0, "DD-PBE0": -1.53, "r²SCAN": -4.33, "PBEsol": -0.31}, "core's_part_of_a_in_HSE06_MHz": 4.59, "axial_b_MHz": {"HSE06": 3.4, "DD-PBE0": 3.34, "r²SCAN": 3.2, "PBEsol": 3.11}, "principal_values_in_HSE06_MHz": [-5.45, -5.35, 4.79], "axis_of_b_in_HSE06": "0.77 0.64 -0.08", "quadrupole_coupling_eQVzz/h_MHz": {"HSE06": -4.19, "DD-PBE0": -4.0, "r²SCAN": -3.85, "PBEsol": -3.43}, "η_in_HSE06": 0.02}, {"nucleus": "⁸⁷Sr", "count": 3, "place_Å": "-2.79 0.00 -1.93", "from_the_nearest_atom_with_the_most_spin_Å": 3.4, "neighbours": "12 O at 2.66 to 2.85 Å", "spin_on_each_atom": {"HSE06": 0.001, "DD-PBE0": 0.002, "r²SCAN": 0.002, "PBEsol": 0.004}, "isotropic_a_MHz": {"HSE06": -0.46, "DD-PBE0": -0.56, "r²SCAN": -0.8, "PBEsol": -0.79}, "axial_b_MHz": {"HSE06": -0.12, "DD-PBE0": -0.13, "r²SCAN": -0.12, "PBEsol": -0.15}, "principal_values_in_HSE06_MHz": [-0.7, -0.35, -0.33], "axis_of_b_in_HSE06": "0.75 -0.20 0.63", "η_in_HSE06": 0.77}, {"nucleus": "⁴⁷Ti", "count": 3, "place_Å": "2.74 2.81 0.05", "from_the_nearest_atom_with_the_most_spin_Å": 3.93, "neighbours": "6 O at 1.87 to 2.04 Å", "spin_on_each_atom": {"HSE06": 0.001, "DD-PBE0": 0.003, "r²SCAN": 0.004, "PBEsol": 0.011}, "spin_in_its_sphere_in_HSE06": {"p": -0.001}, "isotropic_a_MHz": {"HSE06": 0.53, "DD-PBE0": 0.52, "r²SCAN": 0.63, "PBEsol": 0.57}, "core's_part_of_a_in_HSE06_MHz": 0.01, "axial_b_MHz": {"HSE06": -0.02, "DD-PBE0": -0.03, "r²SCAN": -0.04, "PBEsol": -0.05}, "principal_values_in_HSE06_MHz": [0.56, 0.54, 0.49], "quadrupole_coupling_eQVzz/h_MHz": {"HSE06": 10.4, "DD-PBE0": 10.4, "r²SCAN": 10.2, "PBEsol": 10.8}, "η_in_HSE06": 0.55}], "agreement_between_methods": {"about": "Each is against HSE06. The overlap is 1 − Σ|s − s′|/Σ(|s| + |s′|) over all atoms, and is 1 where their spins are the same. The counts and the mean are over the shells above that have a principal value of 5 MHz or more in HSE06, and the mean is of the changes' sizes, in the principal value whose axis lies nearest to that of HSE06's largest.", "DD-PBE0": {"overlap_of_the_atoms'_spins": 0.98, "shells_with_the_same_sign_of_a": "6 of 6", "same_strongest_shell": true, "mean_change_in_the_largest_principal_value_percent": 8}, "r²SCAN": {"overlap_of_the_atoms'_spins": 0.96, "shells_with_the_same_sign_of_a": "6 of 6", "same_strongest_shell": true, "mean_change_in_the_largest_principal_value_percent": 28}, "PBEsol": {"overlap_of_the_atoms'_spins": 0.9, "shells_with_the_same_sign_of_a": "6 of 6", "same_strongest_shell": true, "mean_change_in_the_largest_principal_value_percent": 33}}, "host_crystal": {"space_group": "I4/mcm", "primitive_cell_Å": ["-5.5178 0.0000 0.0000", "0.0000 -5.5178 0.0000", "2.7589 2.7589 3.9129"], "supercell_matrix": [[-2, 1, 0], [-1, -1, 1], [2, 1, 3]], "nearest_image_Å": 12.3}, "run_times": ["a rough start in PBEsol or PBEsol+U, an HSE06 relaxation, and the couplings in HSE06 and then in the three other methods, in VASP (130 atoms): 8,749 s on 16 vCPUs (Intel Xeon)."]}